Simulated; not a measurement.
{"formula": "Sn2Bi2Po5", "space_group": "P-3m1", "property": "relaxed structure and formation energy", "method": {"name": "r²SCAN+rVV10", "program": "dft", "known_error": "On layered crystals in our tests, it missed measured formation enthalpies by 0.08 eV per atom and volumes by 1.9% on average."}, "notes": ["A learned potential took the relaxation's first steps, and DFT finished it. No distortion of lower symmetry was looked for, except any that an order of spins or orbitals brings, so the crystal may be unstable against one.", "The hull is built from a list of measured and predicted phases of these elements, in the same method. Most of those were relaxed by a learned potential and then loosely by DFT, which in a few left the potential's cell as it was.", "Without spin–orbit coupling, which lowers free atoms of Tl, Pb, Bi and Po, the cohesive energy is too high.", "The density takes Po's mass number as 209.", "A label such as Po1 counts that element's sites, in the structure's order.", "Our list of phases has no other structure of this formula, so none was compared.", "Nearly all the compounds of Po from which the hull is built are copies of like elements' compounds, so a missing competing phase is likelier than usual.", "Polonium has no stable isotope, so this crystal is radioactive."], "caution": "Some of these results are doubtful; see the notes after them.", "values": {"formation_energy_eV_per_atom": -0.154, "energy_above_hull_meV_per_atom": null, "cohesive_energy_eV_per_atom": 2.85, "band_gap_eV": 0.0, "states_at_fermi_level_per_eV_per_atom": 0.002, "unenhanced_sommerfeld_coefficient_mJ_per_K2_per_mol_of_atoms": 0.005, "density_g_per_cm3": 8.84, "volume_Å3_per_atom": 35.5, "magnetic_order": "none", "formation_energy_with_spin_orbit_eV_per_atom": -0.077, "band_gap_with_spin_orbit_eV": 0.0, "states_at_fermi_level_with_spin_orbit_per_eV_per_atom": 0.06, "dimensions_of_bonding": 2, "is_polar": false, "nearest_neighbours_Å": {"Bi–Po": 3.15, "Sn–Po": 3.22}, "neighbours": {"Sn": "6 Po (3 at 3.22 and 3 at 3.24 Å) [octahedron]", "Bi": "6 Po (3 at 3.15 and 3 at 3.34 Å) [octahedron, angles 85 to 92°]", "Po1": "6 Sn at 3.24 Å [octahedron]", "Po2": "3 Bi at 3.15 Å", "Po3": "3 Sn at 3.22 Å and 3 Bi at 3.34 Å"}, "shortest_distances_of_other_pairs_Å": {"Po–Po": 3.77}, "lowest_mixture_of_other_formulas": null, "energy_above_that_mixture_meV_per_atom": null}, "structure": {"cell": {"a": 4.532, "c": 17.963}, "sites": [["Sn", "2d", "1/3", "2/3", 0.1061], ["Bi", "2c", 0, 0, 0.3262], ["Po", "1a", 0, 0, 0], ["Po", "2d", "1/3", "2/3", 0.4243], ["Po", "2d", "1/3", "2/3", 0.7898]], "relaxed_in": "r²SCAN+rVV10", "before_relaxation": {"source": "a guess, made by putting other elements into another crystal's structure, with its cell estimated from like compounds, by learned potentials and a fit to DFT's volumes", "space_group": "P-3m1", "cell": {"a": 4.563, "c": 18.192}, "sites": [["Sn", "2d", "1/3", "2/3", 0.1068], ["Bi", "2c", 0, 0, 0.3297], ["Po", "1a", 0, 0, 0], ["Po", "2d", "1/3", "2/3", 0.4274], ["Po", "2d", "1/3", "2/3", 0.7908]]}}, "notes_on_the_results": {"notes": ["The values with spin–orbit coupling rest on a further run, with no atom moved. All the others leave it out. In our tests on four compounds of Pb, formation energies lay 0.12 eV per atom below measured enthalpies on average without the coupling, and 0.03 below with it. The coupling's change in the states at the Fermi level is only rough, above all near a band's edge, since its tetrahedra aren't corrected for the bands' curvature. The states vary steeply with energy near the Fermi level, so their average can be far from the density at that level itself.", "The states at the Fermi level are averaged over about 0.1 eV. The mesh of k-points doesn't resolve so few, so they and the Sommerfeld coefficient are only rough.", "The strongest bonds, judged by their lengths, form layers, and the shortest contact between those is Po–Po at 3.77 Å.", "The formation energy is relative to grey Sn, rhombohedral Bi and simple cubic Po.", "The relaxed crystal is itself among the listed phases, one built by analogy with a form of Bi₂Sn₂Te₅.", "No moments survive from a start with parallel spins.", "Any gap is under 0.05 eV, as the valence and conduction bands touch or nearly do. They are at most 0.02 eV apart.", "With spin–orbit coupling it has no gap, as the valence and conduction bands overlap by at least 0.46 eV.", "Its bands, in r²SCAN+rVV10, touch or overlap only slightly, and that functional can close a real gap."]}, "run_times": {"relaxation_and_ground_state": ["The learned potential PET-MAD, first guess at the structure, which DFT may not use (9 atoms): 15 s on 4 vCPUs (AMD EPYC).", "r²SCAN+rVV10 single point, 3 runs (9 atoms): from 30 s (144 k-points, light settings) to 76 s (144 k-points, spin-polarised, light settings) on 4 vCPUs (Intel Xeon), summing to 2.8 min.", "r²SCAN+rVV10 relaxation, 2 runs (9 atoms): 62 s (363 k-points, 4 steps) and 1.9 min (144 k-points, 14 steps) on 16 vCPUs (Intel Xeon).", "r²SCAN+rVV10 single point with band energies, 2 runs (9 atoms, 225 k-points): 35 s (bands at 111 k-points) and 53 s (bands at 310 k-points) on 16 vCPUs (Intel Xeon).", "r²SCAN+rVV10 single point with band energies (9 atoms, 225 k-points, bands at 15 k-points): 73 s on 4 vCPUs (Intel Xeon).", "r²SCAN+rVV10 single point with density of states (9 atoms, 98 k-points, 784-point k-mesh for the density of states): 31 s on 16 vCPUs (Intel Xeon).", "r²SCAN+rVV10+SOC single point with density of states (9 atoms, 98 k-points, 784-point k-mesh for the density of states): 4.6 min on 16 vCPUs (Intel Xeon).", "r²SCAN+rVV10+SOC single point with band energies (9 atoms, 98 k-points, bands at 8 k-points): 81 s on 16 vCPUs (Intel Xeon).", "Together these used 3.2 vCPU-hours."]}}